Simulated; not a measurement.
{"reaction": "[PbI2]2 → 2 PbI2", "what": "Splitting the dimer of lead diiodide, in the gas", "about": "Each species is calculated as one uncharged molecule in vacuum, in its lowest form found, whatever its form in a real solid, liquid or vapour. Molecules are chosen to fill series, and some have never been made.", "series": ["Splitting the dimer of MI2, in the gas", "Splitting the dimer of PbZ2, in the gas"], "method": {"program": "The DFT code, in Gaussian basis sets, with all electrons and scalar relativity (X2C).", "structures": "Shapes, conformers and spins were searched with the learned potential OrbMol-v2. The lowest few of each spin were then relaxed in PBE0-D3(BJ), which also gave the harmonic vibrations. That used x2c-TZVPPall on C and H, and the energies' basis on other atoms.", "energies": "Single points on those structures, each with a search for lower electronic states, in x2c-TZVPPall (quadruple zeta from K on) with added diffuse functions, and with no counterpoise correction. Open shells are unrestricted, and so is a singlet where that lowers it. Each species has the spin that is lowest in ωB97M-V, which is the main method. ωB97M(2) is a double hybrid.", "CCSD(T)": "On restricted Hartree–Fock orbitals, in x2c-TZVPPall, plus MP2's change on going to x2c-QZVPPall with added diffuse functions. Hf to Hg instead have cc-pwCVTZ-PP and cc-pwCVQZ-PP, with core potentials. The valence is correlated, with any shells just under it, and the rest is frozen. It isn't extrapolated to a complete basis.", "thermal_terms": "An ideal gas at 1 bar, of rigid rotors with PBE0-D3(BJ)'s unscaled harmonic vibrations. The entropy of modes under about 100 cm⁻¹ is damped by Grimme's formula. Only one conformer counts, so entropies and free energies of floppy molecules are rough. All the methods share these terms, and the spin–orbit shift.", "charges_and_bond_orders": "Intrinsic charges and spin populations come from the DFT code's own form of intrinsic atomic orbitals, and bond orders are Wiberg–Mayer indices in similar orbitals.", "spin_orbit_coupling": "Its shift is that of self-consistent two-component PBE0, in a triple-zeta basis with spin–orbit core potentials on heavy atoms. A light degenerate radical has its first-order lowering instead, and a free F, Cl or Br atom has its hydride's shift plus that lowering (an atom's from the DFT code's built-in PBE atom)."}, "check_against_measurements": "This reaction counts as unchecked, as the check had too few cases like it. On 20 measured enthalpies of splitting dimers (halides of Li, Na, K, Al, Ga, In, Sn and Fe, and Al2Me6), ωB97M-V is off by a mean of 5 kJ/mol (3.1%), and passes the marks that were set beforehand.", "check_of_the_search": "Of 139 random reactions that were searched again, with 2.5 times the effort and other random starts, 0 of 263 species and 2 of 32 saddles came out over 4 kJ/mol lower. The largest fall in a barrier was 41 kJ/mol (13%). The reaction enthalpies moved by a mean of 0.1 kJ/mol (0.04%). That leaves out 1 whose repeat hadn't ended.", "products_less_reactants": {"enthalpy_at_298_K_kJ_per_mol": {"ωB97M-V": 115.3, "PBE0-D3(BJ)": 118.6, "r²SCAN-D4": 108.3, "ωB97M(2)": 117.4, "CCSD(T)": 114.7}, "agreement": "The 5 values agree on its sign. They span 10 kJ/mol, or 9% of ωB97M-V's.", "its_parts_kJ_per_mol": {"ωB97M-V electronic energy": 136.4, "spin–orbit shift": -16.1, "PBE0-D3(BJ) zero-point energy": -1.5, "heating to 298 K": -3.5}, "PBE0-D3(BJ)_entropy_at_298_K_J_per_mol_K": 183, "ωB97M-V_Gibbs_energy_at_1_bar_kJ_per_mol": {"298 K": 61, "500 K": 19, "700 K": -23}, "D3(BJ)_dispersion's_part_of_PBE0's_value_kJ_per_mol": 25.6}, "ceilings_on_the_rate": {"method": "A rough ceiling, as no path was searched: the equilibrium constant, times the rate at which the two products would rejoin if every collision of hard spheres 5 Å across did so, and at most kT/h. A barrier to rejoining, a change of spin or the need to line up makes the real rate lower, perhaps by powers of ten. It's the forward rate alone, in the high-pressure limit, so a small molecule at a reactor's pressure can be far slower, and a surface far faster. The rates aren't checked against measurements, and an error of 10 kJ/mol changes one 8-fold at 300 °C. The methods share their entropies, whose error can be tenfold too, and isn't in the spread.", "200 °C": {"log10_of_the_rate_per_s": {"ωB97M-V": 6.4, "PBE0-D3(BJ)": 6.0, "r²SCAN-D4": 7.2, "ωB97M(2)": 6.2, "CCSD(T)": 6.4}, "spread_across_methods_in_powers_of_ten": 1.1, "in_ωB97M-V": {"set_by": "the products' parting", "ΔH_kJ_per_mol": 112, "log10_of_the_prefactor_of_exp(−ΔH/RT)_per_s": 18.8}}, "300 °C": {"log10_of_the_rate_per_s": {"ωB97M-V": 8.7, "PBE0-D3(BJ)": 8.4, "r²SCAN-D4": 9.3, "ωB97M(2)": 8.5, "CCSD(T)": 8.8}, "spread_across_methods_in_powers_of_ten": 0.9, "in_ωB97M-V": {"set_by": "the products' parting", "ΔH_kJ_per_mol": 111, "log10_of_the_prefactor_of_exp(−ΔH/RT)_per_s": 18.8}}, "400 °C": {"log10_of_the_rate_per_s": {"ωB97M-V": 10.3, "PBE0-D3(BJ)": 10.1, "r²SCAN-D4": 10.9, "ωB97M(2)": 10.2, "CCSD(T)": 10.4}, "spread_across_methods_in_powers_of_ten": 0.8, "in_ωB97M-V": {"set_by": "the products' parting", "ΔH_kJ_per_mol": 109, "log10_of_the_prefactor_of_exp(−ΔH/RT)_per_s": 18.8}}}, "species": [{"species": "[PbI2]2", "name": "lead diiodide dimer", "formula": "I4Pb2", "spin": "singlet", "starts_relaxed": {"by the learned potential": 48, "by DFT, until clearly higher": 5}, "in_PBE0-D3(BJ)": {"bonds_to_the_centre": [{"ligand": "I", "count": 1, "distances_Å": {"Pb–I": 2.834}, "bond_order": 0.98, "relaxed_force_constant_N_per_m": 110, "ligand's_intrinsic_charge_e": -0.31}, {"ligand": "I", "count": 2, "binds": "bridging", "distances_Å": {"Pb–I": [3.008, 3.066]}, "sum_of_those_bonds'_orders": 1.21, "ligand's_intrinsic_charge_e": -0.18}, {"ligand": "I", "count": 1, "distances_Å": {"Pb–I": 2.86}, "bond_order": 0.91, "relaxed_force_constant_N_per_m": 98, "ligand's_intrinsic_charge_e": -0.3}], "angles_degrees": {"I–Pb–I": [86, 97]}, "distance_between_the_centres_Å": 3.898, "bond_order_between_the_centres": 0.05, "centre's_charge_e": {"intrinsic": 0.49, "Bader": 0.95}, "dipole_moment_D": 3.52, "highest_filled_level_eV": -7.08, "orbital_gap_eV": 4.68, "zero_point_energy_kJ_per_mol": 6.0, "entropy_at_298_K_J_per_mol_K": 514, "strongest_harmonic_infrared_bands_[cm⁻¹,km/mol]": [[110, 27], [127, 21], [156, 43]], "atoms_Å": "Pb 0.000 0.000 0.000; I -0.252 -2.036 -1.955; I -2.758 -0.403 1.279; Pb -2.749 2.589 0.965; I -0.325 2.904 2.450; I -1.308 2.231 -1.649"}}, {"species": "PbI2", "name": "lead diiodide", "formula": "I2Pb", "spin": "singlet", "spins_tried": ["singlet", "triplet"], "starts_relaxed": {"by the learned potential": 14, "by DFT, until clearly higher": 6}, "in_PBE0-D3(BJ)": {"bonds_to_the_centre": [{"ligand": "I", "count": 2, "distances_Å": {"Pb–I": 2.804}, "bond_order": 1.08, "relaxed_force_constant_N_per_m": 124, "ligand's_intrinsic_charge_e": -0.26}], "angles_degrees": {"I–Pb–I": [101]}, "centre's_charge_e": {"intrinsic": 0.52, "Bader": 0.89}, "dipole_moment_D": 3.63, "highest_filled_level_eV": -7.27, "orbital_gap_eV": 3.99, "zero_point_energy_kJ_per_mol": 2.3, "entropy_at_298_K_J_per_mol_K": 348, "strongest_harmonic_infrared_bands_[cm⁻¹,km/mol]": [[163, 46]], "atoms_Å": "Pb 0.000 0.000 0.000; I -2.430 -1.301 0.512; I 1.204 -1.828 -1.752"}}], "notes_on_the_results": {"remarks": ["The dimer is bridged by 2 I."]}, "run_times": ["search over shapes, conformers and spins, with the learned potential OrbMol-v2, 2 runs (3 to 6 atoms): 16 to 70 s each on 4 vCPUs (AMD EPYC).", "PBE0-D3(BJ) relaxations and vibrations, in the DFT code (6 atoms): 1,444 s on 8 vCPUs (AMD EPYC).", "single points in four functionals, with PBE0's charges and bond orders, in the DFT code (6 atoms): 252 s on 8 vCPUs (AMD EPYC).", "PBE0-D3(BJ) relaxations and vibrations, in the DFT code (3 atoms): 1,036 s on 4 vCPUs (AMD EPYC).", "single points in four functionals, with PBE0's charges and bond orders, in the DFT code (3 atoms): 187 s on 4 vCPUs (AMD EPYC).", "PBE0 single points without and with spin–orbit coupling, in the DFT code (6 atoms): 24 s on 8 vCPUs (AMD EPYC).", "CCSD(T) in a triple-zeta basis, and MP2 in a quadruple-zeta one, in the DFT code (6 atoms): 17 s on one H200.", "PBE0 single points without and with spin–orbit coupling, in the DFT code (3 atoms): 13 s on 4 vCPUs (AMD EPYC).", "CCSD(T) in a triple-zeta basis, and MP2 in a quadruple-zeta one, in the DFT code (3 atoms): 17 s on 16 vCPUs (AMD EPYC)."]}